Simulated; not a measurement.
{"formula": "V2O5", "space_group": "P2_1/c", "property": "electric field gradients and quadrupole couplings", "method": {"name": "r²SCAN+rVV10", "program": "dft", "known_error": "In our tests on 74 crystals, 83 quadrupole couplings of various elements lay typically 10% from the measured ones, and within 25% four times in five, though small ones can be far off."}, "notes": ["The gradients are for atoms at rest. Vzz is the tensor's principal value of largest size. A coupling is the size of eQVzz/h, for the isotope's tabulated quadrupole moment Q (Stone, IAEA, INDC(NDS)-0833, 2021). A site's number counts its element's sites in the structure's order.", "The remaining notes are on the crystal's structure and ground state.", "In our tests on thirteen oxides of pentavalent V, the gap in r²SCAN was from 13% narrower than the measured one to 30% wider, and more often wider."], "caution": "Some of these results are doubtful; see the notes after them.", "structure": {"cell": {"a": 9.756, "b": 5.182, "c": 7.327, "beta": 112.77}, "sites": [["V", "4e", 0.1111, 0.041, 0.2915], ["V", "4e", 0.3798, 0.7073, 0.2112], ["O", "4e", 0.0444, 0.1425, 0.7226], ["O", "4e", 0.1828, 0.5704, 0.6378], ["O", "4e", 0.2398, 0.479, 1.0226], ["O", "4e", 0.3621, -0.1183, 0.9107], ["O", "4e", 0.4727, 0.479, 0.7888]], "relaxed_in": "r²SCAN+rVV10", "starting_structure": "a calculated one from the Materials Project"}, "values": {"sites": {"V1": {"Vzz_1e21_V_per_m2": 3.06, "asymmetry": 0.26, "Vzz_axis": "at 87° to its shortest bond (to O)", "isotope": "51V", "quadrupole_coupling_size_MHz": 3.85, "highest_NQR_line_MHz": 0.82}, "V2": {"Vzz_1e21_V_per_m2": 2.97, "asymmetry": 0.94, "Vzz_axis": "at 64° to its shortest bond (to O)", "isotope": "51V", "quadrupole_coupling_size_MHz": 3.74, "highest_NQR_line_MHz": 0.725}, "O1": {"Vzz_1e21_V_per_m2": 3.93, "asymmetry": 0.72, "isotope": "17O", "quadrupole_coupling_size_MHz": 2.43, "highest_NQR_line_MHz": 0.674}, "O2": {"Vzz_1e21_V_per_m2": 1.81, "asymmetry": 0.8, "isotope": "17O", "quadrupole_coupling_size_MHz": 1.12, "highest_NQR_line_MHz": 0.306}, "O3": {"Vzz_1e21_V_per_m2": 4.02, "asymmetry": 0.63, "isotope": "17O", "quadrupole_coupling_size_MHz": 2.49, "highest_NQR_line_MHz": 0.7}, "O4": {"Vzz_1e21_V_per_m2": 1.21, "asymmetry": 0.89, "isotope": "17O", "quadrupole_coupling_size_MHz": 0.751, "highest_NQR_line_MHz": 0.202}, "O5": {"Vzz_1e21_V_per_m2": -4.89, "asymmetry": 0.58, "isotope": "17O", "quadrupole_coupling_size_MHz": 3.03, "highest_NQR_line_MHz": 0.857}}}, "ground_state": {"method": "r²SCAN+rVV10", "program": "dft", "energy_above_hull_meV_per_atom": 39, "magnetic_order": "none"}, "notes_on_the_results": {"notes": ["By Löwdin's projections, V1's d orbitals hold 3.23 electrons, and dxy + dx²−y² − (dxz + dyz)/2 − dz² is +0.12, with z along the axis of Vzz; V2's d orbitals hold 3.18 electrons, and dxy + dx²−y² − (dxz + dyz)/2 − dz² is +0.07, with z along the axis of Vzz. These counts move charge from anions to cations, so they compare only between sites with like neighbours, and to about 0.03 electron. A positive imbalance makes Vzz more positive, but uneven p orbitals, which aren't counted, often outweigh it.", "Where the asymmetry is near 1, Vzz's sign and axis say little.", "The remaining notes are on the crystal's structure and ground state.", "The crystal's relaxation moved far from the starting structure.", "The crystal's strongest bonds, judged by their lengths, formed layers before its relaxation, and now form a three-dimensional network.", "The crystal lies 39 meV per atom above another structure of this formula, one from our own calculations in space group P4/n.", "Another structure of this formula, a measured one (COD 2020756) in space group Pmmn, lies 26 meV per atom below the crystal."]}, "run_times": {"this_property": ["r²SCAN+rVV10 single point with electric field gradients (28 atoms, 120 k-points): 15 s on 16 vCPUs (AMD EPYC).", "r²SCAN+rVV10 single point (28 atoms, 120 k-points): 29 s on 16 vCPUs (AMD EPYC).", "Together these used 12 vCPU-minutes."]}}